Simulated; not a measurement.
{"formula": "BiSb3Te6", "space_group": "Cm", "property": "electric field gradients and quadrupole couplings", "method": {"name": "r²SCAN+rVV10", "program": "dft", "known_error": "These runs use's own PAW data, which differ from the ground state's."}, "notes": ["Spin–orbit coupling is left out, which can move the gradients at and beside Bi, Sb and Te. In our tests it moved some heavy elements' by next to nothing, and Bi's in Bi₂Se₃ by over half.", "The remaining notes are on the crystal's structure and ground state.", "The ground state's two gaps alone don't show whether spin–orbit coupling has inverted the bands.", "Without spin–orbit coupling, the gap in r²SCAN+rVV10 of a compound of Pb, Bi or Po can be far wider than the real one, as it is in PbTe and Bi₂Te₃.", "With spin–orbit coupling a gap in r²SCAN+rVV10 is usually too narrow, unless the bands are inverted, so it needn't be nearer the real one than the gap without."], "caution": "Some of these results are doubtful; see the notes after them.", "structure": {"cell": {"a": 20.88, "b": 4.313, "c": 7.473, "beta": 96.87}, "sites": [["Bi", "2a", 0, 0, 0], ["Sb", "2a", 0.1931, 0, 0.3981], ["Sb", "2a", 0.4961, 0, 0.5022], ["Sb", "2a", 0.6881, 0, 0.8981], ["Te", "2a", 0.095, 0, 0.6962], ["Te", "2a", 0.2715, 0, 0.0896], ["Te", "2a", 0.4147, 0, 0.7988], ["Te", "2a", 0.5965, 0, 0.2028], ["Te", "2a", 0.7718, 0, 0.5937], ["Te", "2a", 0.9153, 0, 0.3132]], "relaxed_in": "r²SCAN+rVV10", "starting_structure": "a calculated one from the Alexandria database"}, "values": {"sites": {"Bi": {"Vzz_1e21_V_per_m2": 5.06, "asymmetry": 0.35, "Vzz_axis": "along a", "isotope": "209Bi", "quadrupole_coupling_size_MHz": 51.6, "highest_NQR_line_MHz": 8.51}, "Sb1": {"Vzz_1e21_V_per_m2": -0.122, "asymmetry": 0.67, "isotope": "121Sb", "quadrupole_coupling_size_MHz": 1.61, "highest_NQR_line_MHz": 0.449}, "Sb2": {"Vzz_1e21_V_per_m2": -1.26, "asymmetry": 0.33, "isotope": "121Sb", "quadrupole_coupling_size_MHz": 16.5, "highest_NQR_line_MHz": 4.86}, "Sb3": {"Vzz_1e21_V_per_m2": 1.02, "asymmetry": 0.26, "isotope": "121Sb", "quadrupole_coupling_size_MHz": 13.4, "highest_NQR_line_MHz": 3.98}, "Te1": {"Vzz_1e21_V_per_m2": 11.6, "asymmetry": 0.17}, "Te2": {"Vzz_1e21_V_per_m2": -4.97, "asymmetry": 0.96}, "Te3": {"Vzz_1e21_V_per_m2": 10.6, "asymmetry": 0.17}, "Te4": {"Vzz_1e21_V_per_m2": 11.4, "asymmetry": 0.16}, "Te5": {"Vzz_1e21_V_per_m2": -6.75, "asymmetry": 0.65}, "Te6": {"Vzz_1e21_V_per_m2": -9.66, "asymmetry": 0.7}}}, "ground_state": {"method": "r²SCAN+rVV10", "program": "dft", "energy_above_hull_meV_per_atom": 0, "magnetic_order": "none"}, "notes_on_the_results": {"notes": ["The gradients are for atoms at rest. Vzz is the tensor's principal value of largest size. A coupling is the size of eQVzz/h, for the isotope's tabulated quadrupole moment Q (Stone, IAEA, INDC(NDS)-0833, 2021, and for Bi arXiv:2503.19488). A site's number counts its element's sites in the structure's order.", "By Löwdin's projections in the DFT code, Bi's p orbital along the axis of Vzz holds 0.86 electrons, and the two across it 0.89 each on average. These counts move charge from anions to cations, so they compare only between sites with like neighbours, and to about 0.03 electron. In our tests an imbalance of under 0.2 electron followed the gradient poorly.", "Where the asymmetry is near 1, Vzz's sign and axis say little."]}, "run_times": {"this_property": ["r²SCAN+rVV10 single point with electric field gradients (10 atoms, 1,200 k-points): 98 s on 16 vCPUs (Intel Xeon).", "r²SCAN+rVV10 single point with electric field gradients on a coarser k-mesh as a check (10 atoms, 630 k-points): 4.0 min on 16 vCPUs (Intel Xeon).", "r²SCAN+rVV10 single point (10 atoms, 135 k-points): 20 s on 16 vCPUs (AMD EPYC).", "Together these used 96 vCPU-minutes."]}}